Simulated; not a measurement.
{"formula": "GdNp2O2Se3", "space_group": "I4/mmm", "property": "band gap", "method": {"name": "HSE06, without phonons or spin–orbit coupling", "program": "dft", "known_error": "In our tests HSE06 left no gap in two magnets that are measured to have one of about 1 eV or more."}, "notes": ["The calculation keeps the crystal's symmetry, so it could miss a gap that needs orbitals or charges to order, or atoms to pair.", "The remaining notes are on the crystal's structure and ground state.", "A partly filled 5f shell has several states in r²SCAN, and a calculation can end in one that is up to 0.1 eV per atom above the lowest, with another gap and another ranking of the magnetic orders.", "The ground state's moments on neptunium are the spins alone, without the orbital moments that spin–orbit coupling brings. The real moments on neptunium, and their order, may be quite different, or they may vanish.", "r²SCAN puts the filled 5f levels of neptunium too high and the empty ones too low, which can close a gap.", "r²SCAN can give a metal moments that are too large, or that the real one lacks, and can choose the wrong order."], "caution": "Some of these results are doubtful; see the notes after them.", "structure": {"cell": {"a": 3.967, "c": 22.037}, "sites": [["Gd", "2a", 0, 0, 0], ["Np", "4e", 0, 0, 0.307], ["O", "4d", 0, 0.5, 0.25], ["Se", "2b", 0, 0, 0.5], ["Se", "4e", 0, 0, 0.1305]], "relaxed_in": "r²SCAN", "starting_structure": "a calculated one, made by putting other elements into a structure from the Materials Project or the Crystallography Open Database and relaxing it with the learned potential PET-OMat"}, "values": {"band_gap_eV": 0.0}, "ground_state": {"method": "r²SCAN", "program": "dft", "energy_above_hull_meV_per_atom": 15, "band_gap_eV": 0.0, "band_gap_with_spin_orbit_eV": 0.0, "magnetic_order": "antiferromagnetic"}, "notes_on_the_results": {"notes": ["HSE06's state is the lower of two that were found with the d or f orbitals filled differently, by 2 meV per atom.", "The remaining notes are on the crystal's structure and ground state.", "In its magnetic order, a distortion shifts atoms by up to 0.04 Å, which is averaged out in the structure that is given."]}, "run_times": {"this_property": ["HSE06 single point with band energies, 2 runs (16 atoms, 64 k-points, bands at 5 k-points, spin-polarised): 25 to 40 min each on 32 vCPUs (Intel Xeon).", "PBEsol+U single point, 3 runs (16 atoms, 10 k-points, spin-polarised): 48 s to 5.8 min each on 4 vCPUs (Intel Xeon), summing to 9.9 min.", "PBEsol+U search for the lowest filling of the orbitals (16 atoms, 10 k-points, spin-polarised, light settings): 18 min on 4 vCPUs (Intel Xeon).", "HSE06 single point with band energies, with its SCF unconverged (16 atoms, 64 k-points, bands at 5 k-points, spin-polarised): 11 min on 32 vCPUs (Intel Xeon).", "Together these used 42 vCPU-hours."]}}